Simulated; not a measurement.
{"formula": "Rb4K2BiSb", "space_group": "P-6m2", "property": "spin–orbit splittings at the band edges", "method": {"name": "r²SCAN with spin–orbit coupling", "program": "dft", "known_error": "In our tests on 11 semiconductors with no atom heavier than tellurium, r²SCAN's split-off energies were typically 5% under the measured ones (in Carrier and Wei, arXiv:cond-mat/0403409), while its gaps are usually too narrow, and its spin splittings have had only one test against measurement (Sakano et al., arXiv:1205.3005)."}, "notes": ["The bands, and so the gap, were made self-consistent with spin–orbit coupling, with no atom moved.", "The remaining notes are on the crystal's structure and ground state.", "The ground state's two gaps alone don't show whether spin–orbit coupling has inverted the bands.", "Without spin–orbit coupling, the gap in r²SCAN+rVV10 of a compound of Pb, Bi or Po can be far wider than the real one, as it is in PbTe and Bi₂Te₃.", "With spin–orbit coupling a gap in r²SCAN+rVV10 is usually too narrow, unless the bands are inverted, so it needn't be nearer the real one than the gap without."], "caution": "Some of these results are doubtful; see the notes after them.", "values": {"r²SCAN_gap_without_the_coupling_eV": 0.46, "r²SCAN_gap_with_the_coupling_eV": 0.19, "valence_top_at": "Γ", "conduction_bottom_at": "Γ", "valence_spin_splitting_meV": 0, "valence_spin_splitting_coefficient_α_eV_Å": "under 0.05", "conduction_spin_splitting_meV": 0, "conduction_spin_splitting_coefficient_α_eV_Å": "under 0.05"}, "structure": {"cell": {"a": 6.172, "c": 11.324}, "sites": [["Rb", "2g", 0, 0, 0.3362], ["Rb", "2h", "1/3", "2/3", 0.1681], ["K", "1e", "2/3", "1/3", 0], ["K", "1f", "2/3", "1/3", 0.5], ["Bi", "1a", 0, 0, 0], ["Sb", "1d", "1/3", "2/3", 0.5]], "relaxed_in": "r²SCAN+rVV10", "starting_structure": "a calculated one from the Open Quantum Materials Database"}, "ground_state": {"method": "r²SCAN+rVV10", "program": "dft", "energy_above_hull_meV_per_atom": 3, "magnetic_order": "none"}, "notes_on_the_results": {"notes": ["In so narrow a gap the coupling may have inverted the bands, which this calculation doesn't check.", "Without the coupling, neither edge is a threefold level that lies clear of the other bands, so no split-off energy is given.", "Spins at the valence edge: the band's two branches lie within 1 meV of each other. Near Γ they have no splitting that is linear in k, or one with a coefficient under 0.05 eV Å.", "Spins at the conduction edge: the band's two branches lie within 1 meV of each other. Near Γ they have no splitting that is linear in k, or one with a coefficient under 0.05 eV Å."]}, "run_times": {"this_property": ["r²SCAN single point, 2 runs (8 atoms): 6 s (32 k-points) and 11 s (144 k-points) on 4 vCPUs (AMD EPYC).", "r²SCAN single point with band energies, 2 runs (8 atoms, 75 k-points): 11 s (bands at 19 k-points) and 35 s (bands at 56 k-points) on 4 vCPUs.", "r²SCAN+SOC single point with band energies (8 atoms, 75 k-points, with a search for the band edges over many further k-points): 37 s on 16 vCPUs (Intel Xeon).", "Together these used 14 vCPU-minutes."]}}